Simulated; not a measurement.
{"formula": "SrLaTcN4", "space_group": "P2_1/m", "property": "refractive index and optical absorption", "method": {"name": "r²SCAN by independent particles, moved to HSE06's gap, without excitons, local fields, phonons or spin–orbit coupling", "program": "dft", "known_error": "In our tests on 54 crystals with direct gaps over 1.2 eV, it missed the refractive index measured below the gap by 3% on average, while Abbe numbers were about a quarter too high, and absorption near the edge was often only half the measured."}, "notes": ["r²SCAN misplaces the f levels of La, so the transitions from or to them are unreliable.", "The onsets share the error of HSE06's gap. In our tests on 150 semiconductors to which it gave 1 to 4 eV, HSE06 missed the measured gap by 0.3 eV on average, and was up to about 1 eV too narrow in ionic ones.", "Coordinates of k are in the reciprocal axes of the conventional cell.", "The remaining notes are on the crystal's structure and ground state.", "The gap in r²SCAN is typically 20 to 30% too narrow, by our tests."], "structure": {"cell": {"a": 6.074, "b": 5.805, "c": 7.159, "beta": 107.26}, "sites": [["Sr", "2e", 0.2125, 0.25, 0.4284], ["La", "2e", 0.2838, 0.25, 0.9512], ["Tc", "2e", 0.7391, 0.25, 0.8042], ["N", "2e", 0.9142, 0.25, 0.0538], ["N", "2e", 0.9348, 0.25, 0.6574], ["N", "4f", 0.4514, 0.5052, 0.2359]], "relaxed_in": "r²SCAN", "starting_structure": "a calculated one from the Alexandria database"}, "values": {"refractive_index_at_long_wavelengths": 2.48, "electronic_permittivity": 6.17, "refractive_index_at_589_nm": 2.65, "refractive_index_at_589_nm_by_polarisation": {"nearly perpendicular to the ab plane": 2.58, "along b": 2.6, "at 5° from a": 2.76}, "birefringence_at_long_wavelengths": 0.152, "birefringence_at_589_nm": 0.181, "abbe_number": 11, "onset_of_direct_absorption_at_1_per_μm_eV": 3.01, "onset_above_band_gap_eV": 0.16, "onset_of_direct_absorption_at_10_per_μm_eV": 3.4, "direct_absorption_at_589_nm_per_μm": 0, "efficiency_of_an_ideal_solar_cell_0.5_μm_thick_by_direct_absorption_percent": 4.6}, "ground_state": {"method": "r²SCAN", "program": "dft", "energy_above_hull_meV_per_atom": 0, "magnetic_order": "none"}, "notes_on_the_results": {"notes": ["Every transition is moved up by 0.66 eV, which makes the least direct gap 2.87 eV, as in HSE06. The band gap in HSE06 is 2.85 eV, and without phonons nothing is absorbed between the two.", "The transition across r²SCAN's least direct gap, at a point near k = (0.24, 0, −0.03), is weak: its Kane energy 2|p|²/m is 0.01 eV, as a mean over polarisations. The first transition at that point whose mean Kane energy is 1 eV or more lies 1.37 eV higher.", "Some polarisation reaches 1 per μm at 2.96 eV, and at 3.25 eV all of them do, a spread of 0.29 eV. The first polarisation lies at 9° from c and the last at 7° from a, 72° apart.", "Up to 10 eV, the mean ε₂, smoothed by 0.1 eV, has peaks of 6.6 at 4.0 eV, 7.0 at 4.5 eV, 7.1 at 5.4 eV and 7.4 at 7.3 eV.", "Sunlight (AM1.5G) offers 2.7 mA/cm² above the band gap of 2.85 eV, of which a film 500 nm thick on a mirror, with no reflection at its front, absorbs 2.0. With only the radiative loss of a perfect absorber with that gap, a film's efficiency would be 4.6%."]}, "run_times": {"this_property": ["HSE06 single point with band energies (14 atoms, 40 k-points, bands at 7 k-points): 13 s on 16 vCPUs (AMD EPYC).", "r²SCAN single point with independent-particle optics (14 atoms, 72 k-points, 36-point k-mesh for the optics, 149 bands, k·p interpolation between the k-points): 44 s on 4 vCPUs (AMD EPYC).", "r²SCAN single point with independent-particle optics (14 atoms, 72 k-points, 1 k-point for the optics, 66 empty bands): 19 s on 4 vCPUs (AMD EPYC).", "Together these used 7.7 vCPU-minutes."]}}